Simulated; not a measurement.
{"formula": "Zr4O5N2", "space_group": "P1", "property": "band gap", "method": {"name": "HSE06, without phonons or spin–orbit coupling, but for the values that name the coupling", "program": "dft", "known_error": "In our tests on 150 semiconductors to which it gave 1 to 4 eV, HSE06 missed the measured gap by 0.3 eV on average, and was up to about 1 eV too narrow in ionic ones."}, "notes": ["Coordinates of k are in the reciprocal axes of the conventional cell."], "structure": {"cell": {"a": 8.781, "b": 8.805, "c": 8.811, "alpha": 109.35, "beta": 109.51, "gamma": 109.26}, "sites": [["Zr", "1a", 0, 0, 0], ["Zr", "1a", 0.0034, 0.2608, 0.7735], ["Zr", "1a", 0.2106, 0.2032, 0.4728], ["Zr", "1a", 0.2158, 0.4821, 0.2612], ["Zr", "1a", 0.2394, 0.0073, 0.7695], ["Zr", "1a", 0.2589, 0.7171, 0.013], ["Zr", "1a", 0.4569, 0.9554, 0.5013], ["Zr", "1a", 0.4738, 0.1744, 0.2266], ["Zr", "1a", 0.4902, 0.4745, 0.9646], ["Zr", "1a", 0.5096, 0.7127, 0.7313], ["Zr", "1a", 0.7087, 0.4233, 0.7007], ["Zr", "1a", 0.7178, 0.2209, 0.9794], ["Zr", "1a", 0.7286, 0.9477, 0.1983], ["Zr", "1a", 0.7517, 0.709, 0.5199], ["Zr", "1a", 0.9422, 0.4323, 0.476], ["Zr", "1a", 0.973, 0.7229, 0.2742], ["O", "1a", 0.0103, 0.7147, 0.5305], ["O", "1a", 0.1932, 0.7148, 0.227], ["O", "1a", 0.2148, 0.4787, 0.5098], ["O", "1a", 0.2163, 0.9736, 0.5067], ["O", "1a", 0.2334, 0.2445, 0.7408], ["O", "1a", 0.2561, 0.2546, 0.248], ["O", "1a", 0.277, 0.4797, 0.0409], ["O", "1a", 0.434, 0.9268, 0.7343], ["O", "1a", 0.4445, 0.179, 0.4624], ["O", "1a", 0.481, 0.4522, 0.7112], ["O", "1a", 0.5142, 0.9521, 0.2761], ["O", "1a", 0.7191, 0.1865, 0.2196], ["O", "1a", 0.721, 0.7149, 0.2664], ["O", "1a", 0.7349, 0.9749, 0.9636], ["O", "1a", 0.7597, 0.5055, 0.9877], ["O", "1a", 0.7743, 0.7186, 0.7745], ["O", "1a", 0.9422, 0.1786, 0.4828], ["O", "1a", 0.9555, 0.4596, 0.2408], ["O", "1a", 0.9666, 0.9844, 0.7248], ["O", "1a", 0.9919, 0.2427, 0.0052], ["N", "1a", 0.0038, 0.4976, 0.7626], ["N", "1a", 0.2172, 0.9348, 0.9803], ["N", "1a", 0.4711, 0.7158, 0.9587], ["N", "1a", 0.4882, 0.2475, 0.0077], ["N", "1a", 0.4983, 0.7116, 0.4757], ["N", "1a", 0.6956, 0.4426, 0.4579], ["N", "1a", 0.7144, 0.1842, 0.7177], ["N", "1a", 0.9818, 0.9486, 0.2128]], "relaxed_in": "r²SCAN", "starting_structure": "a calculated one from the Alexandria database"}, "values": {"band_gap_eV": 3.76, "gap_type": "indirect", "valence_top_at": "zone-boundary point k = (−0.5, 0.5, 0.5)", "conduction_bottom_at": "Γ", "least_direct_gap_eV": 3.97, "least_direct_gap_at": "Γ", "band_gap_with_spin_orbit_eV": 3.76}, "ground_state": {"method": "r²SCAN", "program": "dft", "energy_above_hull_meV_per_atom": 7, "band_gap_eV": 2.9, "magnetic_order": "none"}, "notes_on_the_results": {"notes": ["Spin–orbit coupling doesn't change the gap in r²SCAN on this structure, and so is taken not to change HSE06's.", "The remaining notes are on the crystal's structure and ground state.", "Another structure of this formula, one from the Materials Project in space group I4cm, lies 6 meV per atom below the crystal."]}, "run_times": {"this_property": ["HSE06 single point with band energies (44 atoms, 3×3×3 k-mesh, bands at 7 k-points): 58 s on 32 vCPUs (AMD EPYC).", "r²SCAN+SOC single point with band energies (44 atoms, 3×3×3 k-mesh, with a search for the band edges over many further k-points): 5.0 min on 16 vCPUs (AMD EPYC).", "Together these used 1.9 vCPU-hours.", "Of these, the runs added for a study of the band edges with spin–orbit coupling (methods run: r²SCAN+SOC) used 80 vCPU-minutes.", "A calculation may also rest on runs that weren't added for it."]}}